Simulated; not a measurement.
{"material": "amorphous SiO₂/largely crystalline HfO₂ with an oxide layer of 50% Lu and 50% Pa", "family": "dipole layers between amorphous silica and largely crystalline hafnia", "design": {"dopant": "Lu", "codopant": "Pa", "share": 50}, "added_cations_1e14_per_cm2": {"Lu": 3.63, "Pa": 3.63}, "method": "Learned potentials made this structure. NEP89 quenched the two films, and PET-MAD relaxed them, and then, with every mass set to 25 u, melted the middle of the stack at 5000 K, held it at 3200 K for 4.5 ps, cooled it to 1400 K in 9 ps and then to 100 K, and relaxed it. r²SCAN at 500 eV (PAW, Γ point, dipole correction) then relaxed it for up to 12 steps, towards 0.12 eV/Å. Atoms tagged 0 stayed where the potentials put them, and those tagged 2 moved as one body. The undoped stacks' and crystalline oxides' values were calculated beforehand in the DFT code, with the same PAW files. A threshold shift is the vacuum step of a blank, which is the same stack with a layer of HfO₂, less this stack's.", "check_against_measurements": "This method missed its check: for six elements, differences between mean shifts were 0.32 V off, where 0.25 was allowed and predicting no change gives 0.44. That supports a large change's direction, and not its size. The other quantities are unchecked. No measured shift was compared for Lu. No measured shift was compared for Pa.", "limits": "There is no silicon channel, gate metal or fixed charge, and the layer was put at the interface by hand. The potentials have no explicit long-range electrostatics. PET-MAD's energies favour large dipoles more than r²SCAN's do, so it probably exaggerates differences between layers. The slab's free faces can set its gap. The melt's height is fixed by an assumed volume for each oxide, which the added thickness mostly repeats.", "note": "This is one small glass. Its step scatters from glass to glass by 0.6 to 1.2 V, depending on the layer, so only the mean of many is a prediction. A state's shares are as the DFT code divides it among the atoms, and another division would give other shares.", "zero_of_the_shifts": "The blank only adds HfO₂ to HfO₂, which should shift nothing, yet its vacuum step lies 0.26 ± 0.05 V from that of the stack with no layer, for an unknown cause. So the zero of these shifts is unsure by about that much, and those from the blank were mostly more negative than the measured ones.", "threshold_shift_of_all_cells_V": {"mean": 0.011, "standard_error": 0.061, "cells": 128, "mean_from_the_stack_with_no_layer": 0.276}, "r2SCAN": {"vacuum_step_hafnia_less_silica_eV": -2.855, "slab_gap_eV": 1.692, "highest_filled_state_shares": {"Si": 0.05, "O": 0.9, "Hf": 0.0, "Lu": 0.05, "Pa": 0.0}, "lowest_empty_state_shares": {"Si": 0.0, "O": 0.1, "Hf": 0.0, "Lu": 0.0, "Pa": 0.89}, "threshold_shift_V": 0.55, "largest_force_left_eV_per_angstrom": 0.075, "dopants": {"Lu": {"effective_coordination_number": 5.5, "oxygen_bond_angstrom": 2.212, "share_of_its_oxygens_on_Si": 0.55, "share_of_its_oxygens_on_Hf": 0.55}, "Pa": {"effective_coordination_number": 5.68, "oxygen_bond_angstrom": 2.203, "share_of_its_oxygens_on_Si": 0.3, "share_of_its_oxygens_on_Hf": 0.7}}, "Si_O_Si_bridges": 39, "oxygens_on_one_Si": 18, "O_O_bonds": 0}, "structure_from_the_learned_potentials": {"cell_angstrom": [10.5, 10.5, 30.0], "elements": "Si O Si Si Si O O Si O O Si O O O O O Si O Si O O O O Si O Si Si O O O O Si O O O Si Si Si O O O Si Si Si Si O Si O O O O O O Si O O Si O O O O O O O O O Si O O Si O O Hf Hf O O O O Hf O Hf O O O O O O O Hf O O O O Hf Hf O O O Hf Hf O O Hf Hf O O O Hf O O O O O O O Hf Hf O Hf O O O O O O O O Hf O Hf O Hf Hf O O Hf O Hf O Hf O Hf Hf O O Lu O Lu O O Pa O O O O O O Pa O O O Pa Pa Lu Lu O O O", "tags": "000101000001100001110101011000110100001110110110101011000011010011101011212221211122111211212222122122212211221122212211112211121211211221221111111111111111111111111111", "positions_angstrom": [[4.517, 4.554, 6.434], [3.075, 4.313, 7.128], [4.161, 9.939, 6.452], [6.853, 8.106, 12.415], [8.043, 7.101, 6.517], [3.959, 0.308, 10.535], [4.951, 3.144, 5.778], [3.866, 0.668, 8.932], [1.1, 3.578, 8.794], [8.564, 9.489, 8.883], [5.426, 1.963, 6.795], [6.91, 1.162, 14.875], [7.649, 3.649, 13.881], [9.339, 2.092, 8.523], [1.422, 2.11, 6.687], [8.844, 5.83, 5.921], [1.598, 0.598, 7.268], [7.866, 7.33, 13.356], [2.924, 10.147, 11.652], [7.513, 8.556, 11.005], [9.036, 8.365, 6.579], [4.813, 4.702, 12.063], [6.899, 2.22, 7.36], [4.152, 1.569, 17.684], [2.257, 0.732, 8.746], [3.707, 4.894, 13.255], [8.802, 9.335, 10.455], [7.51, 6.721, 8.015], [4.508, 1.939, 8.149], [8.569, 0.456, 6.626], [10.286, 8.723, 10.827], [0.067, 10.022, 11.835], [5.689, 4.797, 7.541], [8.007, 0.646, 20.208], [2.621, 10.382, 6.232], [6.006, 6.187, 8.314], [9.541, 4.578, 6.636], [8.461, 1.982, 7.141], [6.746, 5.947, 15.968], [5.906, 5.872, 9.868], [9.135, 0.197, 11.357], [9.264, 9.726, 7.416], [4.954, 6.04, 11.13], [2.404, 6.954, 11.776], [1.624, 3.633, 7.242], [6.195, 9.406, 13.162], [8.175, 0.925, 15.861], [5.227, 0.574, 5.98], [5.562, 7.199, 12.057], [0.638, 4.596, 6.377], [5.31, 1.873, 18.748], [5.017, 7.252, 7.593], [7.611, 0.52, 17.325], [10.339, 9.232, 14.918], [9.304, 4.631, 8.27], [4.519, 5.859, 5.443], [5.155, 7.275, 5.966], [0.322, 10.137, 7.46], [4.453, 4.548, 14.654], [1.437, 0.326, 11.529], [6.736, 7.377, 5.582], [0.083, 9.489, 13.368], [4.384, 8.617, 5.545], [4.37, 9.854, 8.091], [3.445, 6.362, 10.643], [9.837, 3.625, 10.698], [9.189, 3.132, 14.161], [8.979, 3.137, 6.12], [0.032, 5.617, 20.457], [10.008, 3.449, 9.155], [2.597, 8.554, 11.587], [10.177, 2.329, 13.235], [3.722, 2.98, 23.036], [1.688, 6.649, 20.386], [8.965, 1.569, 22.551], [3.724, 1.608, 24.511], [1.975, 4.098, 22.734], [5.828, 9.817, 19.604], [0.223, 2.984, 23.032], [6.91, 2.921, 20.9], [5.727, 1.144, 20.501], [9.146, 4.985, 16.713], [5.471, 1.57, 22.55], [3.72, 6.868, 24.482], [4.492, 0.335, 16.7], [6.517, 8.841, 16.033], [7.977, 8.361, 20.584], [1.977, 9.355, 22.722], [5.271, 4.688, 20.601], [3.395, 5.447, 20.118], [7.223, 4.428, 24.555], [0.247, 8.168, 20.89], [3.719, 4.426, 24.557], [0.226, 8.238, 23.003], [5.471, 5.576, 24.12], [8.971, 4.095, 22.74], [4.484, 1.928, 14.507], [3.728, 9.664, 24.541], [8.975, 0.314, 24.128], [5.263, 7.269, 16.255], [5.47, 4.096, 22.744], [0.225, 4.428, 24.549], [7.225, 8.235, 23.007], [6.022, 3.2, 14.92], [0.222, 6.868, 24.474], [5.468, 6.823, 22.528], [3.966, 2.966, 20.93], [8.683, 6.429, 20.338], [5.48, 9.353, 22.725], [1.975, 6.828, 22.524], [10.213, 7.643, 15.342], [9.946, 4.619, 14.156], [7.22, 1.61, 24.512], [0.227, 9.666, 24.541], [0.224, 1.609, 24.502], [3.842, 9.306, 19.329], [3.727, 8.236, 23.004], [7.22, 6.868, 24.483], [8.908, 2.505, 20.198], [0.8, 0.288, 20.01], [9.821, 1.907, 18.448], [1.61, 6.283, 18.312], [8.967, 6.824, 22.525], [7.229, 9.665, 24.546], [3.648, 6.138, 16.776], [3.339, 8.099, 20.741], [3.78, 0.382, 20.68], [1.974, 5.576, 24.113], [3.119, 6.424, 13.227], [7.22, 2.982, 23.038], [8.624, 4.198, 19.125], [7.296, 4.886, 17.694], [8.972, 5.576, 24.115], [1.842, 3.363, 18.916], [6.995, 5.598, 20.786], [5.478, 0.314, 24.129], [1.978, 1.572, 22.549], [3.205, 4.704, 18.142], [8.975, 9.353, 22.723], [1.978, 0.314, 24.126], [5.357, 4.752, 18.61], [2.136, 1.8, 20.366], [9.56, 9.76, 20.386], [1.17, 1.924, 16.408], [9.146, 10.168, 15.483], [2.607, 2.896, 15.125], [3.718, 8.3, 15.392], [0.85, 0.194, 17.724], [9.54, 9.364, 18.445], [2.26, 8.841, 18.053], [7.301, 9.056, 18.141], [1.159, 9.554, 15.836], [5.112, 8.01, 18.087], [7.861, 6.893, 18.414], [2.471, 3.833, 13.153], [1.006, 6.224, 11.771], [0.245, 2.726, 20.968], [1.966, 7.47, 16.47], [6.691, 3.295, 16.708], [2.835, 0.941, 18.479], [3.797, 2.995, 16.991], [0.105, 3.577, 17.394], [5.024, 10.284, 14.632], [8.677, 6.186, 14.843], [0.504, 4.219, 12.254], [1.696, 4.553, 16.339], [9.068, 2.325, 15.658], [3.521, 10.409, 13.126]]}, "structure_after_r2SCAN": {"cell_angstrom": [10.5, 10.5, 30.0], "elements": "Si O Si Si Si O O Si O O Si O O O O O Si O Si O O O O Si O Si Si O O O O Si O O O Si Si Si O O O Si Si Si Si O Si O O O O O O Si O O Si O O O O O O O O O Si O O Si O O Hf Hf O O O O Hf O Hf O O O O O O O Hf O O O O Hf Hf O O O Hf Hf O O Hf Hf O O O Hf O O O O O O O Hf Hf O Hf O O O O O O O O Hf O Hf O Hf Hf O O Hf O Hf O Hf O Hf Hf O O Lu O Lu O O Pa O O O O O O Pa O O O Pa Pa Lu Lu O O O", "tags": "000101000001100001110101011000110100001110110110101011000011010011101011212221211122111211212222122122212211221122212211112211121211211221221111111111111111111111111111", "positions_angstrom": [[4.517, 4.554, 6.434], [3.075, 4.313, 7.128], [4.161, 9.939, 6.452], [6.865, 8.441, 12.494], [8.043, 7.101, 6.517], [3.987, 0.417, 10.548], [4.951, 3.144, 5.778], [3.866, 0.668, 8.932], [1.1, 3.578, 8.794], [8.564, 9.489, 8.883], [5.426, 1.963, 6.795], [6.938, 1.594, 14.994], [7.717, 4.111, 14.039], [9.339, 2.092, 8.523], [1.422, 2.11, 6.687], [8.844, 5.83, 5.921], [1.598, 0.598, 7.268], [7.867, 7.606, 13.402], [2.941, 10.418, 11.717], [7.537, 9.034, 11.159], [9.036, 8.365, 6.579], [4.844, 5.075, 12.16], [6.899, 2.22, 7.36], [4.271, 2.096, 17.81], [2.257, 0.732, 8.746], [3.744, 5.274, 13.339], [8.849, 9.643, 10.464], [7.51, 6.721, 8.015], [4.508, 1.939, 8.149], [8.569, 0.456, 6.626], [10.302, 9.028, 10.957], [0.088, 10.404, 11.855], [5.689, 4.797, 7.541], [8.135, 1.165, 20.351], [2.621, 10.382, 6.232], [6.006, 6.187, 8.314], [9.541, 4.578, 6.636], [8.461, 1.982, 7.141], [6.818, 6.44, 16.09], [5.87, 5.976, 9.886], [9.222, 0.59, 11.225], [9.264, 9.726, 7.416], [4.977, 6.356, 11.143], [2.404, 7.244, 11.839], [1.624, 3.633, 7.242], [6.212, 9.646, 13.414], [8.223, 1.354, 15.974], [5.227, 0.574, 5.98], [5.604, 7.567, 11.99], [0.638, 4.596, 6.377], [5.387, 2.452, 18.904], [5.017, 7.252, 7.593], [7.739, 1.001, 17.466], [10.357, 9.671, 14.976], [9.304, 4.631, 8.27], [4.519, 5.859, 5.443], [5.155, 7.275, 5.966], [0.322, 10.137, 7.46], [4.492, 4.95, 14.749], [1.492, 0.673, 11.592], [6.736, 7.377, 5.582], [0.069, 9.973, 13.431], [4.384, 8.617, 5.545], [4.37, 9.854, 8.091], [3.466, 6.718, 10.7], [9.87, 3.706, 10.698], [9.243, 3.516, 14.267], [8.979, 3.137, 6.12], [0.147, 6.178, 20.577], [10.008, 3.449, 9.155], [2.518, 8.854, 11.746], [10.117, 2.638, 13.301], [3.833, 3.54, 23.163], [1.811, 7.193, 20.51], [9.076, 2.129, 22.678], [3.835, 2.168, 24.638], [2.086, 4.658, 22.861], [5.929, 10.384, 19.729], [0.334, 3.543, 23.159], [7.02, 3.461, 21.02], [5.826, 1.696, 20.636], [9.211, 5.437, 16.779], [5.582, 2.129, 22.677], [3.831, 7.428, 24.609], [4.643, 0.852, 16.858], [6.65, 9.324, 16.272], [8.091, 8.903, 20.64], [2.088, 9.914, 22.849], [5.382, 5.223, 20.708], [3.504, 5.995, 20.233], [7.334, 4.988, 24.682], [0.375, 8.72, 21.029], [3.83, 4.986, 24.684], [0.337, 8.798, 23.13], [5.582, 6.136, 24.247], [9.082, 4.655, 22.867], [4.498, 2.322, 14.628], [3.839, 10.224, 24.668], [9.086, 0.873, 24.255], [5.385, 7.788, 16.438], [5.581, 4.656, 22.872], [0.336, 4.988, 24.676], [7.336, 8.794, 23.134], [6.072, 3.624, 15.039], [0.333, 7.428, 24.601], [5.579, 7.383, 22.655], [4.064, 3.521, 21.062], [8.789, 6.954, 20.443], [5.591, 9.912, 22.852], [2.086, 7.388, 22.651], [10.298, 8.071, 15.363], [10.085, 4.946, 14.246], [7.331, 2.17, 24.639], [0.338, 10.225, 24.668], [0.335, 2.169, 24.629], [3.946, 9.876, 19.449], [3.838, 8.795, 23.131], [7.331, 7.428, 24.61], [9.023, 3.02, 20.321], [0.946, 0.809, 20.144], [9.983, 2.397, 18.596], [1.743, 6.876, 18.424], [9.078, 7.384, 22.652], [7.34, 10.225, 24.673], [3.717, 6.679, 16.852], [3.431, 8.665, 20.848], [3.89, 0.93, 20.81], [2.085, 6.136, 24.24], [3.138, 6.79, 13.305], [7.331, 3.542, 23.165], [8.749, 4.675, 19.199], [7.388, 5.381, 17.789], [9.083, 6.136, 24.242], [1.935, 3.923, 19.034], [7.118, 6.112, 20.923], [5.588, 0.874, 24.256], [2.089, 2.131, 22.676], [3.296, 5.236, 18.249], [9.086, 9.913, 22.85], [2.089, 0.874, 24.254], [5.457, 5.305, 18.715], [2.234, 2.37, 20.479], [9.709, 10.305, 20.501], [1.216, 2.428, 16.518], [9.153, 10.585, 15.545], [2.668, 3.39, 15.258], [3.861, 8.857, 15.562], [0.935, 0.702, 17.839], [9.66, 9.893, 18.582], [2.389, 9.397, 18.12], [7.39, 9.552, 18.334], [1.16, 10.014, 15.936], [5.261, 8.49, 18.291], [8.008, 7.372, 18.524], [2.514, 4.2, 13.257], [1.042, 6.446, 11.803], [0.356, 3.269, 21.097], [2.057, 8.009, 16.581], [6.758, 3.788, 16.807], [2.939, 1.482, 18.598], [3.902, 3.512, 17.097], [0.165, 4.06, 17.478], [5.041, 10.75, 14.712], [8.778, 6.538, 14.882], [0.537, 4.418, 12.223], [1.774, 5.045, 16.515], [9.126, 2.743, 15.782], [3.61, 10.747, 13.161]]}, "run_times": ["melt and quench of 2 cells with the learned potential PET-MAD, 64 runs (168 atoms): 2,762 to 5,632 s each on 4 vCPUs (AMD EPYC, Intel Xeon).", "r²SCAN relaxation, 128 runs (168 atoms): 359 to 2,607 s each on 16 vCPUs (AMD EPYC, Intel Xeon).", "HSE06 single point, 4 runs (168 atoms): 468 to 1,078 s each on 16 vCPUs (AMD EPYC, Intel Xeon)."]}